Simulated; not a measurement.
{"formula": "MgNiTi2O6", "space_group": "R3", "property": "lattice thermal conductivity", "of": {"temperature_K": 600}, "method": {"name": "the phonons' Boltzmann equation with three-phonon, four-phonon and isotope scattering but none by spins, and wave-like tunnelling between branches, on forces from r²SCAN+U", "program": "The DFT code, phono3py 4.13 and FourPhonon 1.3, with our own scripts for the force constants", "known_error": "In our test of r²SCAN near 300 K on 7 crystals with such strongly damped phonons, it was typically a factor of 1.4 from the measured value, and mostly too low. None of those was a metal or a magnet, or held hydrogen."}, "notes": ["The crystal is taken as perfectly ordered, and any mixing of its elements on one kind of site, as in a solid solution, would usually lower the conductivity, and greatly if their masses differ widely.", "The conductivity is a mean over directions, for the perfect lattice as it is at 0 K, whether or not that survives to this temperature.", "The force constants were fitted to the forces in 70 randomly displaced supercells, with Born charges found by perturbation theory with PBEsol+U, on the crystal as relaxed in that, with a U of 6.2 eV on Ni.", "The forces are those of the antiferromagnetic state that was calculated, at 0 K. Heat that the spins carry is left out, and so is their scattering of phonons. That scattering would lower the lattice's part, above all where the spins are disordered. In our test at 300 K, MnF₂, MnO and MnTe, and NiO and Fe₂O₃ with a U, came out at 0.7 to 1.4 times their measured conductivities, but Cr₂O₃ at 3.4 times.", "The strongest bonds set the cubic forces' share, which says little of a loosely held atom.", "The carriers' medians are weighted by the heat that each mode carries, and that of the free path needn't be the product of the other two. These medians follow whichever modes still carry the heat, so more scattering can raise them.", "Branches are counted from the lowest at each wavevector.", "The phonons' mesh has 1,089 wavevectors, and a listed mode's share of the heat is that of all its equivalent wavevectors together. The modes nearest Γ also stand for the longer waves that the mesh misses, so their shares, and those of the lowest frequencies, depend on the mesh.", "Tunnelling between branches is in the conductivity, and is left out of the shares of the heat and of the medians.", "An element's sites are numbered in the order in which the structure lists them.", "The heat capacity and the diffusivity too are the vibrations' alone.", "Wavevectors q are in the reciprocal axes of the conventional cell.", "The remaining notes are on the crystal's structure and ground state.", "In our tests on oxides of divalent Mn or Ni, the gap in r²SCAN with a U was mostly too narrow, by up to 1.8 eV.", "r²SCAN+U can choose the wrong magnetic order, or give one to a crystal that really has none."], "caution": "Some of these results are doubtful; see the notes after them.", "values": {"conductivity_W_per_m_K": 5.2, "conductivity_by_axis_W_per_m_K": {"a": 5.3, "b": 5.3, "c": 5.1}, "isotopically_pure_conductivity_W_per_m_K": 5.3, "conductivity_in_100_nm_grains_W_per_m_K": 4.0, "conductivity_by_axis_within_one_100_nm_grain_W_per_m_K": {"a": 4.1, "b": 4.1, "c": 3.9}, "frequency_below_which_heat_is_carried_in_100_nm_grains_cm-1": {"50%": 104, "90%": 272}, "percent_of_heat_by_the_lowest_three_branches_in_100_nm_grains": 83, "lattice_thermal_diffusivity_mm2_per_s": 1.4, "isochoric_heat_capacity_MJ_per_m3_K": 3.74, "heat_carriers": {"median_free_path_nm": 25, "median_speed_km_per_s": 4.4, "median_lifetime_ps": 4.4, "percent_of_heat_capacity_that_carries_half_the_heat": 0.44}, "frequency_below_which_heat_is_carried_cm-1": {"50%": 86, "90%": 216}, "percent_of_heat_by_frequency_cm-1": {"0 to 50": 13, "50 to 100": 46, "100 to 150": 23, "150 to 200": 7, "200 to 250": 3, "250 to 300": 2, "300 to 350": 1, "over 350": 5}, "percent_of_heat_by_branch": {"1": 22, "2": 36, "3": 29, "4": 1, "5": 1, "6": 1, "7 to 30": 9}, "modes_that_carry_the_most_heat": [{"branch": 3, "at": "q = (1/11, 0, 0)", "equivalent_wavevectors": 6, "frequency_cm-1": 61, "speed_km_per_s": 8.7, "lifetime_ps": 14, "percent_of_heat": 9.0}, {"branch": 2, "at": "q = (1/11, 0, 1/3)", "equivalent_wavevectors": 6, "frequency_cm-1": 50, "speed_km_per_s": 4.6, "lifetime_ps": 28, "percent_of_heat": 5.0}, {"branch": 3, "at": "q = (0, 0, 1/3)", "equivalent_wavevectors": 2, "frequency_cm-1": 63, "speed_km_per_s": 7.7, "lifetime_ps": 17, "percent_of_heat": 3.9}, {"branch": 1, "at": "q = (1/11, 0, 0)", "equivalent_wavevectors": 6, "frequency_cm-1": 30, "speed_km_per_s": 4.3, "lifetime_ps": 22, "percent_of_heat": 3.5}, {"branch": 2, "at": "q = (1/11, 0, 0)", "equivalent_wavevectors": 6, "frequency_cm-1": 33, "speed_km_per_s": 4.6, "lifetime_ps": 19, "percent_of_heat": 3.4}, {"branch": 1, "at": "q = (0, 1/11, 1/3)", "equivalent_wavevectors": 6, "frequency_cm-1": 47, "speed_km_per_s": 4.7, "lifetime_ps": 18, "percent_of_heat": 3.4}, {"branch": 3, "at": "q = (1/11, 0, 1/3)", "equivalent_wavevectors": 6, "frequency_cm-1": 86, "speed_km_per_s": 7.9, "lifetime_ps": 4.4, "percent_of_heat": 2.3}, {"branch": 2, "at": "q = (0, 1/11, 1/3)", "equivalent_wavevectors": 6, "frequency_cm-1": 51, "speed_km_per_s": 4.6, "lifetime_ps": 13, "percent_of_heat": 2.2}], "heat_capacity_weighted_anharmonic_linewidth_percent_of_frequency": 4.5, "cubic_forces_at_classical_thermal_displacements_percent_of_harmonic": 20, "four_phonon_percent_of_heat_carrying_phonons_scattering": 8, "tunnelling_percent_of_conductivity": 16}, "structure": {"cell": {"a": 5.047, "c": 13.852}, "sites": [["Mg", "3a", 0, 0, 0], ["Ni", "3a", 0, 0, 0.2954], ["Ti", "3a", 0, 0, 0.5022], ["Ti", "3a", 0, 0, 0.7907], ["O", "9b", 0.0184, 0.6476, 0.0658], ["O", "9b", 0.0358, 0.3525, 0.559]], "relaxed_in": "r²SCAN+U (U = 2.4 eV on Ni and 1.4 eV on Ti)", "starting_structure": "a calculated one from the Materials Project"}, "ground_state": {"method": "r²SCAN+U", "program": "dft", "energy_above_hull_meV_per_atom": 0, "magnetic_order": "antiferromagnetic"}, "notes_on_the_results": {"notes": ["The conductivity would be 7% higher without four-phonon scattering, and unchanged in the relaxation-time approximation.", "Our own correction for the longest sound waves, which phono3py's mesh samples poorly, gives 13% of the conductivity.", "The grains' walls are taken to scatter every phonon. The conductivity in grains includes 0.85 W/(m K) of tunnelling, which was calculated again with the walls' scattering added to the modes' widths. The values by axis within one grain include tunnelling.", "Tunnelling isn't calculated again for the mean values without four-phonon scattering and with one isotope of each element, but is held at 0.84 W/(m K).", "By the fitted force constants, the lowest optical mode at Γ is 211 cm⁻¹, moving the atoms mostly along c, with 44% of its kinetic energy on Ti (30% on Ti2 and 14% on Ti1), 36% on Ni and 16% on Mg; and the lowest mode of the waves that double the cell, at q = (1/2, 0, 1/2), is 132 cm⁻¹, moving the atoms mostly perpendicular to c, with 71% of its kinetic energy on Ti (36% on Ti1 and 36% on Ti2) and 17% on O. A mode can be low because its atoms are heavy, so these shares needn't show which atom is held most loosely.", "At 600 K its phonons are strongly damped. Heat then also shifts their frequencies, which is left out, and can change the value by a third or more.", "A separate calculation of its harmonic spectrum, by frozen waves, found no imaginary mode at its own wavevectors."]}, "run_times": {"this_property": ["Drawing of randomly displaced supercells: 2 s on 4 vCPUs (AMD EPYC).", "r²SCAN+U single point, 74 runs (spin-polarised): from 13 s (60 atoms, 6 k-points) to 64 s (100 atoms, 2×2×2 k-mesh) on 16 vCPUs (AMD EPYC), summing to 37 min.", "PBEsol+U single point (20 atoms, 49 k-points, spin-polarised): 11 s on 4 vCPUs (AMD EPYC).", "PBEsol+U single point (20 atoms, 242 k-points, spin-polarised): 14 s on 16 vCPUs (AMD EPYC).", "PBEsol+U relaxation (20 atoms, 49 k-points, spin-polarised, 6 steps): 13 s on 16 vCPUs (AMD EPYC).", "PBEsol+U single point with band energies, 2 runs (20 atoms, 242 k-points, spin-polarised): 14 s (bands at 7 k-points) and 24 s (bands at 47 k-points) on 16 vCPUs (AMD EPYC).", "PBEsol+U DFPT permittivity and Born charges with their ground state (20 atoms, 49 k-points, further k-points of its own for the field's response, spin-polarised): 22 s on 16 vCPUs (AMD EPYC).", "phono3py and FourPhonon, phonon Boltzmann transport with three-phonon scattering and randomly sampled four-phonon processes, after a fit of force constants to given forces (10 atoms, 1,089 three-phonon q-points): 7.0 min on 16 vCPUs (AMD EPYC).", "Together these used 12 vCPU-hours."]}}